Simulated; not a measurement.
{"formula": "MgRh5Ga4", "space_group": "P4/mmm", "property": "orbital make-up of the electronic states", "method": {"name": "r²SCAN, with Löwdin's projections of the states", "program": "our DFT code", "known_error": "In our tests on 61 crystals, our DFT code and VASP agreed within 0.05 eV on a centre and 1 point on a share nine times in ten, but another choice of orbitals often changes a share by 10 to 60% of itself, and typically moves a centre by 0.1 eV, or by 0.3 for an early metal's d and 0.7 for a metal's p."}, "notes": ["Our DFT code projects the states on free atoms' orbitals, made orthogonal by Löwdin's method, and our own script averages over energy, so counts and shares are approximate.", "A shell's centre is the mean energy of the middle 80% of its filled states, over all its element's atoms, and its marks are the means around their 10% and 90% points. Its count includes its share of the bonds, so a formally empty shell has one too.", "Energies are from the Fermi level, and states are counted down to −12 eV, or −17 for Ga 4s and Ga 4p. A shell may have gaps between its marks, so its centre is a mean and needn't be a level. Weight in a distant band can pull a mark far out, and the centre too.", "Densities of states are of both spins, and are converged to about 5%, except beside narrow peaks and in dips. Those at the Fermi level are averaged over about 0.1 eV, so beside a steep edge they take in its tail.", "The rest of the states lies in shells that aren't named, such as most elements' outer s, or in no orbital, as between the atoms. Most metals' empty p shells aren't projected on, so their neighbours' counts and shares take in part of that weight."], "values": {"filled_shells": {"Rh 4d": {"electrons_per_atom": 8.5, "centre_eV": -2.91, "lower_mark_eV": -5.3, "upper_mark_eV": -1.4}, "Ga 4s": {"electrons_per_atom": 1.0, "centre_eV": -8.04, "lower_mark_eV": -10.1, "upper_mark_eV": -4.7}, "Ga 4p": {"electrons_per_atom": 2.1, "centre_eV": -4.63, "lower_mark_eV": -8.5, "upper_mark_eV": -1.6}}, "states_at_the_fermi_level_per_eV_per_atom": 0.19, "mean_states_per_eV_per_atom_in_ranges_from_the_fermi_level": {"−1.5 to 0 eV": 0.43, "−0.3 to 0 eV": 0.17, "0 to 0.3 eV": 0.22, "0 to 1.5 eV": 0.4}, "shares_at_the_fermi_level_percent": {"Rh 4d": 64, "Ga 4p": 20, "Ga 4s": 6, "the rest": 10}, "states_at_the_fermi_level_per_eV_per_atom_of_its_element": {"Rh 4d": 0.24, "Ga 4s": 0.027, "Ga 4p": 0.095}}, "structure": {"cell": {"a": 3.015, "c": 15.108}, "sites": [["Mg", "1a", 0, 0, 0], ["Rh", "1d", 0.5, 0.5, 0.5], ["Rh", "2h", 0.5, 0.5, 0.1095], ["Rh", "2h", 0.5, 0.5, 0.3039], ["Ga", "2g", 0, 0, 0.1996], ["Ga", "2g", 0, 0, 0.4002]], "relaxed_in": "r²SCAN", "starting_structure": "a calculated one from the Open Quantum Materials Database"}, "ground_state": {"method": "r²SCAN", "program": "our DFT code", "energy_above_hull_meV_per_atom": 34, "magnetic_order": "none"}, "notes_on_the_results": {"notes": ["Within 1.5 eV of the Fermi level the density of states, per eV and atom and averaged over about 0.1 eV, is highest (1.26) at the lower end of that range. Within 1.5 eV of the Fermi level it is lowest (0.17) at −0.10 eV."]}, "run_times": {"this_property": ["Our DFT code, r²SCAN single point with density of states (10 atoms, 432 k-points, 2,420-point k-mesh for the density of states): 19 s on 16 vCPUs (AMD EPYC)."]}}